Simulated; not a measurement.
{"formula": "Ti6FeSb2", "space_group": "P-62m", "property": "a calculation that gave no result", "of": {"calculation": "the spins' linear response", "settings": {"transition": "Curie", "functional": "r2SCAN"}}, "method": {"name": "the spins' linear response, for the crystal as relaxed in r²SCAN", "program": "dft"}, "notes": ["The remaining notes are on the crystal's structure and ground state.", "r²SCAN puts the magnetic metals Cr, Fe and Co too low in energy beside many of their compounds, so one that has been made can seem unstable, most of all where that element is among its competing phases.", "r²SCAN can give a metal moments that are too large, or that the real one lacks, and can choose the wrong order."], "structure": {"cell": {"a": 7.314, "c": 3.382}, "sites": [["Ti", "3f", 0.3888, 0, 0], ["Ti", "3g", 0.7598, 0, 0.5], ["Fe", "1a", 0, 0, 0], ["Sb", "2d", "1/3", "2/3", 0.5]], "relaxed_in": "r²SCAN", "starting_structure": "a calculated one from the Alexandria database"}, "ground_state": {"method": "r²SCAN", "program": "dft", "energy_above_hull_meV_per_atom": 42, "magnetic_order": "ferromagnetic"}, "notes_on_the_results": {"notes": ["The calculation in r²SCAN gave no ordering temperature. The response couldn't be completed, as happens where a moment dies on the finer mesh or the state is unstable, so there are no values."]}, "run_times": {"this_calculation": ["r²SCAN single point (9 atoms, 128 k-points, spin-polarised, light settings): 13 s on 4 vCPUs (AMD EPYC).", "r²SCAN single point with exchange couplings, stopped by an error (9 atoms, 735 k-points, spin-polarised): 7.2 min on 16 vCPUs (AMD EPYC).", "Together these used 1.9 vCPU-hours."]}}